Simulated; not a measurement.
{"fragment": "Rh(EtCp)(chd)", "formula": "RhC13H17", "abbreviations": {"EtCp": "ethylcyclopentadienyl, C7H9", "chd": "1,3-cyclohexadiene, C6H8"}, "face": "Rh(100)", "about": "Part of a network of reactions for the thermal atomic layer deposition of Rh on itself. The slab was cut from the crystal at rev-vdW-DF2's lattice (a = 3.811 Å), and is 7.6 Å thick, with its lowest 60% of atoms held. In rev-vdW-DF2 its surface energy is 14% above that of the lowest face that was tried, (111). In rev-vdW-DF2's tests of this slab with Cl, CO and an adatom, a finer k-mesh than the energies' moved an energy of adsorption by up to 0.01 eV (0.6%), a wider cell (where the site was the same) by 0.007 eV (0.4%), and more held layers by 0.02 eV (1.1%), where the percentages are of those energies' mean size.", "method": "Plane-wave PAW DFT. rev-vdW-DF2 made the structures and vibrations, from starts that learned potentials proposed, and r²SCAN+rVV10, optB88-vdW and RPBE are single points on those structures. optB88-vdW is close kin to rev-vdW-DF2, so their agreement shows little, and RPBE has no dispersion, so it binds large fragments too weakly. A star marks what is adsorbed. Each fragment is alone in its cell on a clean face, where a film that grows is crowded and rough. Energies are electronic, with no zero-point energy unless they say so. The slab is Rh125, with its lowest 75 atoms held, in a cell of 1.82 nm² by 27.5 Å, with a dipole correction. Its k-mesh is 2×2 shifted for structures and 3×3 shifted for energies, which are extrapolated from a Gaussian smearing of 0.2 eV. Each energy had a search for lower electronic states. rev-vdW-DF2's also tested for a magnet, and the other methods have spin only where it found one. Free molecules and solids were relaxed in rev-vdW-DF2 too, in cells and meshes of their own, and each method has one cutoff for them and the slab. Atoms count as bonded within 1.22 times the sum of their covalent radii plus 0.1 Å, and hollows of different stacking aren't told apart. Wavenumbers are with the slab held still, so by the reduced mass the stretch of a bond to one of its atoms is too low, by up to about half where that atom is much the lighter.", "search": "The learned potential PET-MAD relaxed 112 starts, which were made by bringing the free molecule down onto the face, so a form that lies behind a barrier isn't among them. It then tried 96 changes to the lowest. Another learned potential relaxed 144 more starts. DFT relaxed 4 of the proposed structures. Its metal stayed off the slab. ", "known_errors": ["Against 9 binding energies of H, O and small molecules on Ru, Rh and Ir, derived from measurements, the mean absolute error was 0.33 eV (29% of the mean size) in rev-vdW-DF2, 0.49 (43%) in r²SCAN+rVV10, 0.33 (29%) in optB88-vdW and 0.29 (25%) in RPBE. In rev-vdW-DF2, all of them were too strong. RPBE's error is mostly that of NH₃ and two alkanes, which it binds too weakly or not at all. In rev-vdW-DF2, 7 differences between them of over 0.2 eV (0.61 on average) were 25% off, and 100% had the right sign. So rev-vdW-DF2 missed our pass mark (0.2 eV and 25%, with differences under 50% off and 85% right in sign). Trends between faces are barely tested. No measured case had a halogen, a precursor or a large ligand, or was on Mo or a compound.", "In all 26 whole reactions that were checked against tabulated enthalpies (of metal halides, carbonyls and RuO₄), all four methods put the way from the gaseous precursor to the film too far uphill, by a mean 1.6 to 1.9 eV a molecule (47% to 57% of the mean size). Their spread doesn't show this error, and how it's shared among the steps is unknown.", "A random 75 early fragments were searched again, about three times as hard and from another seed. In rev-vdW-DF2 that found a state over 0.1 eV lower (3% of a mean formation energy) in 6 of them, by at most 0.8 eV. The larger ones among them had had about 50 to 65 starts on PET-MAD, where later ones have 112."], "first_starts_that_became_something_else_on_PET-MAD": {"Rh(cyclo[CCHCH2CH2CHCH])(EtCp)* + H*": 2, "Rh(cyclo[C(CH2CH3)CHCCHCH])(cyclo[CCHCH2CH2CHCH])* + 2 H*": 1}, "adsorption_energy_eV": {"reaction": "Rh(EtCp)(chd)(g) → Rh(EtCp)(chd)*", "rev-vdW-DF2": -1.87, "r²SCAN+rVV10": -2.33, "optB88-vdW": -1.86, "RPBE": 0.2, "range": "2.53 eV, 162% of their mean size (0.47 eV without RPBE)", "signs": "differ, but only by RPBE's"}, "formation_energy_eV": {"reaction": "Rh(solid) + 13 CH4(g) → Rh(EtCp)(chd)* + 17.5 H2(g)", "rev-vdW-DF2": 11.85, "r²SCAN+rVV10": 13.06, "optB88-vdW": 11.86, "RPBE": 15.65, "range": "3.80 eV, 29% of their mean size (1.21 eV without RPBE)", "signs": "agree"}, "desorption": {"about": "Whole, by detailed balance with an ideal gas, assuming that every collision sticks with no barrier, on 15 sites a nm². It may react sooner. The adsorbate's atoms vibrate harmonically on a rigid slab, with imaginary modes and those under 50 cm⁻¹ raised to that, which understates the entropy of what is loosely bound.", "°C": [200, 300, 400], "rev-vdW-DF2_zero_point_change_on_adsorbing_eV": -0.12, "free_energy_of_adsorption_at_10_Pa_eV": {"rev-vdW-DF2": [-0.58, -0.3, -0.03], "r²SCAN+rVV10": [-1.05, -0.77, -0.5], "optB88-vdW": [-0.57, -0.3, -0.02]}, "log10_rate_constant_per_s": {"rev-vdW-DF2": [-2.5, 1.0, 3.4], "r²SCAN+rVV10": [-7.5, -3.1, -0.1], "optB88-vdW": [-2.4, 1.0, 3.4], "range": [5.1, 4.1, 3.5]}, "unbound_at_this_structure_or_too_weakly_bound_for_a_rate_in": ["RPBE"]}, "in_rev-vdW-DF2": {"bonded": "C to 1 Rh (×5)", "bonds_to_the_slab_Å": {"C9–Rh(s)": [2.29], "C10–Rh(s)": [2.17], "C12–Rh(s)": [2.25], "C14–Rh(s)": [2.18], "C16–Rh(s)": [2.39]}, "own_bonds_Å": {"C2–C6": 1.52, "Rh1–C9": 2.44, "C6–C9": 1.52, "Rh1–C10": 2.48, "C9–C10": 1.48, "Rh1–C12": 2.28, "C10–C12": 1.49, "Rh1–C14": 2.26, "C12–C14": 1.48, "Rh1–C16": 2.27, "C9–C16": 1.46, "C14–C16": 1.48, "Rh1–C18": 2.1, "Rh1–C20": 2.1, "C18–C20": 1.44, "Rh1–C22": 2.14, "C20–C22": 1.43, "C22–C24": 1.51, "C24–C27": 1.54, "Rh1–C30": 2.14, "C18–C30": 1.43, "C27–C30": 1.51}, "bader_charge_e": 0.11, "bader_charges_e": {"Rh1": 0.47, "C2": 0.02, "C6": 0.05, "C9": -0.11, "C10": -0.13, "C12": -0.2, "C14": -0.18, "C16": -0.17, "C18": -0.08, "C20": -0.08, "C22": -0.06, "C24": 0.06, "C27": 0.06, "C30": -0.07}, "work_function_eV": {"clean": 5.37, "with_it": 3.93}, "d_band_centre_of_the_bonded_atoms_when_clean_eV": -1.69, "largest_move_of_a_slab_atom_Å": 0.13, "wavenumbers_cm-1": "31 33 45 58 65 77 99 109 114 133 154 182 210 230 246 297 318 351 371 376 429 442 505 507 514 562 574 591 648 688 732 740 775 793 810 823 827 843 844 868 891 900 919 924 953 974 980 997 1001 1027 1041 1050 1098 1104 1128 1157 1166 1205 1215 1221 1240 1252 1254 1303 1307 1323 1341 1357 1390 1392 1406 1414 1435 1442 1446 1447 2633 2901 2910 2914 2919 2963 2981 2982 2998 3012 3014 3018 3038 3042 3076 3089 3118", "poses_and_their_eV_above_it_on_the_structures_mesh": [["C to 1 Rh (×5)", 0.0], ["C to 1 Rh (×4)", 0.07]], "structure_Å": "Rh1 0.00 0.00 4.11; C2 2.02 -3.10 3.41; H3 2.21 -2.41 4.25; H4 2.16 -4.13 3.77; H5 2.79 -2.92 2.64; C6 0.62 -2.92 2.84; H7 -0.14 -3.13 3.61; H8 0.44 -3.70 2.06; C9 0.33 -1.55 2.25; C10 -1.04 -1.01 2.10; H11 -1.89 -1.52 2.57; C12 -0.95 0.47 2.09; H13 -1.76 1.14 2.42; C14 0.49 0.85 2.07; H15 0.85 1.83 2.40; C16 1.24 -0.40 2.25; H17 2.31 -0.44 2.48; C18 -0.92 -0.13 6.00; H19 -1.80 -0.76 6.13; C20 0.41 -0.68 6.05; H21 0.57 -1.74 6.24; C22 1.44 0.22 5.67; H23 2.43 -0.21 5.48; C24 1.44 1.67 6.10; H25 1.85 1.75 7.12; H26 2.12 2.24 5.45; C27 0.01 2.26 6.03; H28 -0.02 3.12 5.35; H29 -0.31 2.65 7.02; C30 -0.99 1.23 5.56; H31 -1.97 1.61 5.29; Rh(s) 1.19 -1.50 0.13; Rh(s) -1.53 -1.48 0.04; Rh(s) -1.52 1.21 0.04; Rh(s) 1.18 1.23 0.03"}, "run_times": ["a search for a fragment's poses with the learned potential PET-MAD (156 atoms): 2,866 s on 16 vCPUs (Intel Xeon).", "relaxations with a learned potential, and not DFT (156 atoms): 41 s on one shared H100.", "rev-vdW-DF2 relaxation of a slab, 5 runs (125 to 156 atoms): 209 to 1,853 s each on 16 vCPUs (Intel Xeon).", "a run of the DFT code that needed more memory, 3 runs (125 to 156 atoms): 205 to 1,071 s each on 16 vCPUs (AMD EPYC, Intel Xeon).", "rev-vdW-DF2 single point on a slab, with a search for lower electronic states, 3 runs (125 to 156 atoms): 712 to 957 s each on 32 vCPUs (AMD EPYC, Intel Xeon).", "r²SCAN+rVV10 single point on a slab, with a search for lower electronic states, 2 runs (125 to 156 atoms): 551 to 570 s each on 16 vCPUs (AMD EPYC, Intel Xeon).", "optB88-vdW single point on a slab, with a search for lower electronic states, 2 runs (125 to 156 atoms): 206 to 224 s each on 16 vCPUs (AMD EPYC).", "RPBE single point on a slab, with a search for lower electronic states, 2 runs (125 to 156 atoms): 101 to 159 s each on 16 vCPUs (AMD EPYC).", "rev-vdW-DF2 single point on a slab, with a search for lower electronic states (125 atoms): 273 s on 16 vCPUs (Intel Xeon).", "rev-vdW-DF2 force constants of an adsorbate by finite differences in the DFT code, 6 runs (156 atoms): 1,509 to 4,715 s each on 16 vCPUs (AMD EPYC, Intel Xeon)."]}